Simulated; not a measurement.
{"formula": "Mg3Cu2", "space_group": "P-3m1", "property": "optical response and colour of a metal", "method": {"name": "r²SCAN", "program": "dft", "known_error": "In our tests on 21 metals, its reflectance near 633 nm missed the measured one by 4 percentage points in the median, but by 19 to 28 in copper, TiN and AuAl₂, and in an earlier test by 38 in VN."}, "notes": ["The spectrum is that of independent particles, without local fields or spin–orbit coupling. The free electrons' damping isn't calculated, but taken as 0.1 eV. The transitions between bands are smeared by 0.1 eV, and their lifetimes, which would smooth peaks and dips, are left out.", "A reflectance is a flat surface's at normal incidence, and the colour is that of its mirror reflection in daylight. They and ε are means over polarisations. The film is free-standing and has that mean ε, and the sunlight is AM1.5G. The sphere is far smaller than the wavelength, and a value for a range is a mean over photon energy.", "r²SCAN puts the filled d bands of Cu too high, so any transitions from them begin too low, in a true metal by some tenths of an eV.", "The lowest plasmon is taken as the first energy at which ε₁ rises through zero with an ε₂ under 2, or under 5 if that zero is sharp. The strongest peak of energy loss can lie far higher. Over 8 eV ε₁ often grazes zero, so the plasmon can be many eV wide, and another zero could have counted. Its energy hasn't been tested against measurement."], "structure": {"cell": {"a": 4.401, "c": 5.358}, "sites": [["Mg", "1a", 0, 0, 0], ["Mg", "2d", "1/3", "2/3", 0.3508], ["Cu", "2d", "1/3", "2/3", 0.866]], "relaxed_in": "r²SCAN", "starting_structure": "a calculated one from the Alexandria database"}, "values": {"unscreened_plasma_energy_of_free_electrons_eV": 7.2, "polarisation_of_plasmon_and_onset": "none, as they are those of the mean ε", "lowest_plasmon_eV": 11.19, "interband_onset_eV": null, "reflectance_percent": {"450 nm": 68, "550 nm": 70, "633 nm": 71, "650 nm": 72}, "permittivity_at_633_nm": {"ε1": -14, "ε2": 14}, "interband_ε2": {"0.5 eV": 33, "0.75 eV": 25, "1 eV": 14, "1.25 eV": 18, "1.5 eV": 20, "2 eV": 13, "3 eV": 6.7, "5 eV": 2.4}, "plasmonic_quality_−ε1/ε2_at_633_nm": 0.97, "colour_CIELAB": {"L*": 87, "a*": 0, "b*": 2, "C*": 2}, "sunlight_absorbed_by_an_opaque_piece_percent": 24, "daylight_through_a_10_nm_film_percent": 29, "width_of_hyperbolic_range_eV": 0.0, "absorption_of_a_small_sphere_in_water_um2_per_um3": {"400 to 700 nm": 20, "700 to 1350 nm": 3.6}, "mean_interband_ε2_from_800_to_2500_nm": 21}, "ground_state": {"method": "r²SCAN", "program": "dft", "energy_above_hull_meV_per_atom": 101, "magnetic_order": "none"}, "notes_on_the_results": {"notes": ["With the transitions between bands, the lowest plasmon lies at 11.19 eV, where the mean ε₁ rises through zero and ε₂, with the free electrons' part, is 0.64.", "Up to 8 eV, the mean ε₂ of the transitions between bands has a local peak of 20 at 1.4 eV. It is already over 1 at 0.3 eV, the lowest energy that is looked at, so no onset is given. A clear window, in which it stays under 1 just above the plasmon, is looked for only where the plasmon lies under 5 eV.", "At 633 nm, depending on the polarisation, it reflects 70% across c and 74% along c, a contrast of 4 points.", "The absorption of a small sphere of it in water has no strong, clear peak between 0.5 and 5 eV, but rises to 220 μm² per μm³ by 5 eV. The sphere's plasmon needs ε₁ near −3.5 and a small ε₂.", "The remaining notes are on the crystal's structure and ground state.", "Another structure of this formula, one from Alexandria in space group P4/mbm, lies 46 meV per atom below the crystal."]}, "run_times": {"this_property": ["r²SCAN single point with independent-particle optics (5 atoms, 800 k-points, 63 bands, k·p interpolation between the k-points): 32 s on 4 vCPUs (Intel Xeon)."]}}